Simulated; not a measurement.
{"series": "cyclo[C(CH2CH3)CH2CH2CHCHCH]*, on the clean faces of conductors", "what_changes": "the face", "about": "These values are gathered from the members' own records, and the series may have further members that aren't given here. A pair of members is compared in the methods that have both. The methods disagree on it if two put it in opposite orders, each by more than any stated margin, and it's otherwise too close to tell if one is within that margin. Signs are counted likewise. A percentage is null where the mean size is within the margin. Agreement between methods doesn't show that they're right.", "quantities": [{"quantity": "the energy of cyclo[C(CH2CH3)CH2CH2CHCHCH](g) → cyclo[C(CH2CH3)CH2CH2CHCHCH]*, in eV", "methods_and_checks": ["Plane-wave PAW DFT. rev-vdW-DF2 made the structures and vibrations, from starts that learned potentials proposed, and r²SCAN+rVV10, optB88-vdW and RPBE are single points on those structures. optB88-vdW is close kin to rev-vdW-DF2, so their agreement shows little, and RPBE has no dispersion, so it binds large fragments too weakly. A star marks what is adsorbed. Each fragment is alone in its cell on a clean face, where a film that grows is crowded and rough. Energies are electronic, with no zero-point energy unless they say so. Against 9 binding energies of H, O and small molecules on Ru, Rh and Ir, derived from measurements, the mean absolute error was 0.33 eV (29% of the mean size) in rev-vdW-DF2, 0.49 (43%) in r²SCAN+rVV10, 0.33 (29%) in optB88-vdW and 0.29 (25%) in RPBE. In rev-vdW-DF2, all of them were too strong. RPBE's error is mostly that of NH₃ and two alkanes, which it binds too weakly or not at all. In rev-vdW-DF2, 7 differences between them of over 0.2 eV (0.61 on average) were 25% off, and 100% had the right sign. So rev-vdW-DF2 missed our pass mark (0.2 eV and 25%, with differences under 50% off and 85% right in sign). Trends between faces are barely tested. No measured case had a halogen, a precursor or a large ligand, or was on Mo or a compound."], "members": [{"member": "Mo(110)", "rev-vdW-DF2": -2.69, "r²SCAN+rVV10": -3.05, "optB88-vdW": -2.51, "RPBE": -0.65}, {"member": "Mo(111)", "rev-vdW-DF2": -2.56, "r²SCAN+rVV10": -2.91, "optB88-vdW": -2.48, "RPBE": -0.74}, {"member": "Mo(321)", "rev-vdW-DF2": -2.98, "r²SCAN+rVV10": -3.4, "optB88-vdW": -2.84, "RPBE": -1.15}, {"member": "Ru(0001)", "rev-vdW-DF2": -2.53, "r²SCAN+rVV10": -2.98, "optB88-vdW": -2.34, "RPBE": -0.4}, {"member": "Ru(10-11)", "rev-vdW-DF2": -2.85, "r²SCAN+rVV10": -3.28, "optB88-vdW": -2.66, "RPBE": -0.8}, {"member": "Ru(10-15)", "rev-vdW-DF2": -3.17, "r²SCAN+rVV10": -3.62, "optB88-vdW": -3.09, "RPBE": -1.4}], "agreement": {"margin": 0.05, "all methods but RPBE": {"on_each_member's_sign": {"agree": 6, "disagree": 0}, "on_each_pair's_order": {"agree": 13, "disagree": 1, "too_close_to_tell": 1}}, "all methods": {"on_each_member's_sign": {"agree": 6, "disagree": 0}, "on_each_pair's_order": {"agree": 13, "disagree": 2}}, "r²SCAN+rVV10 against rev-vdW-DF2": {"on_each_member's_sign": {"agree": 6, "disagree": 0}, "on_each_pair's_order": {"agree": 14, "disagree": 0, "too_close_to_tell": 1}, "mean_difference": -0.41, "mean_absolute_difference_as_percent_of_the_mean_size": 14.7, "mean_absolute_difference_in_changes_between_members_as_percent_of_their_mean_size": 16.9}, "optB88-vdW against rev-vdW-DF2": {"on_each_member's_sign": {"agree": 6, "disagree": 0}, "on_each_pair's_order": {"agree": 13, "disagree": 0, "too_close_to_tell": 2}, "mean_difference": 0.143, "mean_absolute_difference_as_percent_of_the_mean_size": 5.1, "mean_absolute_difference_in_changes_between_members_as_percent_of_their_mean_size": 19.9}, "RPBE against rev-vdW-DF2": {"on_each_member's_sign": {"agree": 6, "disagree": 0}, "on_each_pair's_order": {"agree": 13, "disagree": 1, "too_close_to_tell": 1}, "mean_difference": 1.94, "mean_absolute_difference_as_percent_of_the_mean_size": 69.4, "mean_absolute_difference_in_changes_between_members_as_percent_of_their_mean_size": 58.4}}}]}